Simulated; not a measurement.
{"formula": "SrRhZnSn2", "space_group": "P4/nmm", "property": "relaxed structure and formation energy", "method": {"name": "r²SCAN", "program": "dft", "known_error": "On alloys and other crystals with few anions or none in our tests, it missed measured formation enthalpies by 0.05 eV per atom and volumes by 1.5% on average. Its competing phases and elements may have used any of our builds. Put on one zero, their energies agreed within 0.13 meV per atom in nine of ten, but about one magnetic run in fifty ended in another state."}, "notes": ["A learned potential took the relaxation's first steps, and DFT finished it. No distortion of lower symmetry was looked for, except any that an order of spins or orbitals brings, so the crystal may be unstable against one.", "The values with spin–orbit coupling rest on a further run, with no atom moved. All the others leave it out.", "The hull is built from a list of measured and predicted phases of these elements, in the same method. Most of those were relaxed by a learned potential and then loosely by DFT, which in a few left the potential's cell as it was.", "In our tests the cohesive energies of 22 transition metals missed by 0.4 eV per atom on average, and a compound carries its elements' errors in proportion.", "The states at the Fermi level are averaged over about 0.1 eV.", "A label such as Sn1 counts that element's sites, in the structure's order.", "The formation energy is relative to fcc Sr (ferromagnetic in r²SCAN, unlike the real metal; the moments lower that metal by about 8 meV per Sr atom), fcc Rh, hcp Zn and grey Sn.", "Our list of phases has no other structure of this formula, so none was compared.", "r²SCAN puts grey tin, the reference for Sn, about 0.1 eV per atom too far below white tin, the metal (against the real difference in Mehl et al., arXiv:2010.07168). So a metal's formation energy can be about 0.1 eV too high for each Sn atom, as our fit to measured intermetallics also finds, with a wide scatter. That changes its energy above the hull only where elemental Sn is a competing phase."], "structure": {"origin_choice": 2, "cell": {"a": 4.607, "c": 10.963}, "sites": [["Sr", "2c", 0.25, 0.25, 0.2499], ["Rh", "2c", 0.25, 0.25, 0.6188], ["Zn", "2a", 0.75, 0.25, 0], ["Sn", "2b", 0.75, 0.25, 0.5], ["Sn", "2c", 0.25, 0.25, 0.8564]], "relaxed_in": "r²SCAN", "before_relaxation": {"source": "a calculated one from the Open Quantum Materials Database", "space_group": "P4/nmm", "origin_choice": 2, "cell": {"a": 4.631, "c": 11.123}, "sites": [["Sr", "2c", 0.25, 0.25, 0.2512], ["Rh", "2c", 0.25, 0.25, 0.6198], ["Zn", "2a", 0.75, 0.25, 0], ["Sn", "2b", 0.75, 0.25, 0.5], ["Sn", "2c", 0.25, 0.25, 0.8555]]}}, "values": {"formation_energy_eV_per_atom": -0.561, "energy_above_hull_meV_per_atom": 40, "cohesive_energy_eV_per_atom": 3.61, "band_gap_eV": 0.0, "states_at_fermi_level_per_eV_per_atom": 0.41, "unenhanced_sommerfeld_coefficient_mJ_per_K2_per_mol_of_atoms": 0.97, "density_g_per_cm3": 7.04, "volume_Å3_per_atom": 23.27, "magnetic_order": "none", "formation_energy_with_spin_orbit_eV_per_atom": -0.559, "band_gap_with_spin_orbit_eV": 0.0, "states_at_fermi_level_with_spin_orbit_per_eV_per_atom": 0.41, "dimensions_of_bonding": 3, "is_polar": false, "nearest_neighbours_Å": {"Rh–Sn": 2.61, "Zn–Sn": 2.79, "Sr–Sn": 3.46}, "neighbours": {"Sr": "8 Sn (4 at 3.46 and 4 at 3.58 Å), 4 Rh at 3.56 Å and 4 Zn at 3.58 Å", "Rh": "5 Sn (1 at 2.61 and 4 at 2.65 Å) and 4 Sr at 3.56 Å", "Zn": "4 Sn at 2.79 Å, 4 Zn at 3.26 Å and 4 Sr at 3.58 Å", "Sn1": "4 Rh at 2.65 Å, 4 Sn at 3.26 Å and 4 Sr at 3.58 Å", "Sn2": "1 Rh at 2.61 Å, 4 Zn at 2.79 Å and 4 Sr at 3.46 Å"}, "lowest_mixture_of_other_formulas": [{"formula": "SrZnSn", "space_group": "P6_3/mmc", "share_of_atoms": 0.491, "formation_energy_eV_per_atom": -0.62, "structure_is_from": "the Materials Project"}, {"formula": "SrRh4Sn6", "space_group": "I-42m", "share_of_atoms": 0.4, "formation_energy_eV_per_atom": -0.594, "structure_is_from": "OQMD"}, {"formula": "Rh3Zn2Sn", "space_group": "P-3m1", "share_of_atoms": 0.109, "formation_energy_eV_per_atom": -0.543, "structure_is_by_analogy": true}], "energy_above_that_mixture_meV_per_atom": 40}, "notes_on_the_results": {"notes": ["No lower state came from starting with parallel or opposed spins."]}, "run_times": {"relaxation_and_ground_state": ["The learned potential PET-MAD, first guess at the structure, which DFT may not use (10 atoms): 15 s on 4 vCPUs (AMD EPYC).", "r²SCAN single point, 9 runs: from 9 s (10 atoms, 128 k-points, light settings) to 24 s (20 atoms, 64 k-points, spin-polarised, light settings) on 4 vCPUs (AMD EPYC), summing to 2.4 min.", "r²SCAN single point, 2 runs (20 atoms, 64 k-points, spin-polarised, light settings): 12 to 17 s each on 16 vCPUs (AMD EPYC).", "r²SCAN relaxation (10 atoms, 192 k-points, 5 steps): 12 s on 16 vCPUs (AMD EPYC).", "r²SCAN single point with band energies (10 atoms, 196 k-points, bands at 111 k-points): 9 s on 16 vCPUs (AMD EPYC).", "r²SCAN single point with density of states (10 atoms, 147 k-points, 1,176-point k-mesh for the density of states): 7 s on 16 vCPUs (AMD EPYC).", "r²SCAN+SOC single point with density of states (10 atoms, 147 k-points, 1,176-point k-mesh for the density of states): 29 s on 16 vCPUs (AMD EPYC).", "Together these used 33 vCPU-minutes."]}}